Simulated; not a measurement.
{"formula": "ZnPtRh2O6", "space_group": "Cmmm", "property": "plasma frequency and Fermi velocity", "method": {"name": "r²SCAN", "program": "The DFT code and BoltzTraP2 26.3.1", "known_error": "In our tests on 28 metals, its plasma frequencies missed the measured ones by 13% in the median and were mostly too high, most of all in the magnets Fe and FeSn, at 1.7 and 2.6 times the measured."}, "notes": ["BoltzTraP2 interpolated the bands from 784 irreducible k-points. The sums over the Fermi surface are at 300 K, without spin–orbit coupling. The plasma frequency is Drude's, unscreened. All electrons are taken to have one mean free path λ, which isn't calculated. Correlations that make electrons heavier are left out.", "These are the figures of the magnetic order that is given, and can change much with that order.", "The remaining notes are on the crystal's structure and ground state.", "Without a U, r²SCAN can turn an insulating oxide or halide with moments into a metal.", "The magnetic orders were compared without spin–orbit coupling, which is strong on Rh, and can change which is lowest.", "r²SCAN can give a metal moments that are too large, or that the real one lacks, and can choose the wrong order."], "caution": "The crystal's structure or ground state is in some doubt; see the notes after the results.", "structure": {"cell": {"a": 7.153, "b": 9.978, "c": 3.093}, "sites": [["Zn", "2a", 0, 0, 0], ["Pt", "2b", 0.5, 0, 0], ["Rh", "4f", 0.25, 0.25, 0.5], ["O", "4j", 0, 0.1482, 0.5], ["O", "8p", 0.1954, 0.3668, 0]], "relaxed_in": "r²SCAN", "starting_structure": "a calculated one, made by putting other elements into a structure from the Materials Project or the Crystallography Open Database and relaxing it with the learned potential PET-OMat"}, "values": {"plasma_frequency_eV": 2.12, "rms_fermi_velocity_1e5_m_per_s": 2.0, "resistivity_times_mean_free_path_1e-16_ohm_m2": 27.0, "lowest_plasma_frequency_eV": 1.27, "highest_plasma_frequency_eV": 3.06, "resistivity_times_mean_free_path_along_best_axis_1e-16_ohm_m2": 17.0, "resistivity_times_mean_free_path_along_worst_axis_1e-16_ohm_m2": 47.9, "spin_polarisation_of_current_percent": -9}, "ground_state": {"method": "r²SCAN", "program": "dft", "energy_above_hull_meV_per_atom": 47, "magnetic_order": "ferromagnetic", "kind_of_order_is_decided_in_this_method": false}, "notes_on_the_results": {"notes": ["The plasma frequency is 3.06 eV along c, 1.58 along b and 1.27 along a, with a root mean square of 2.12.", "The resistivity times λ is 17.0 × 10⁻¹⁶ Ω m² along c, 32.1 along b and 47.9 along a, with a harmonic mean of 27.0.", "The mean plasma frequency is 1.43 eV for the majority spin and 1.56 eV for the minority spin, which add in squares. In these sums the two spins have 0.04 and 0.43 states per eV and atom, with root-mean-square velocities of 4.50 and 1.55 × 10⁵ m/s. With one relaxation time, the current's spin polarisation is 9%, in favour of the minority spin.", "The remaining notes are on the crystal's structure and ground state.", "The magnetic order is undecided, since the lowest states are too close to rank with confidence."]}, "run_times": {"this_property": ["r²SCAN single point with band energies, 6 runs (10 atoms, 768 k-points, spin-polarised): from 18 s (bands at 120 k-points) to 32 s (bands at 320 k-points) on 16 vCPUs (AMD EPYC), summing to 2.5 min.", "BoltzTraP2, band interpolation and Boltzmann transport, 3 runs (10 atoms, 9 bands): from 4 s (120 irreducible k-points) to 7 s (784 irreducible k-points) on 4 vCPUs, summing to 16 s.", "Together these used 40 vCPU-minutes."]}}